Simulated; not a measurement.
{"title": "On bare anatase TiO₂(101), one Ti atom takes 4 acac", "sort": "removal by an acid", "process": "A model of a step in thermal atomic layer etching. Materials and reagents are varied systematically, so this pair needn't be a known or workable etch.", "surface": "bare anatase TiO₂(101). The reacting atom is one of the top Ti atoms, chosen for its low coordination. It starts with 5 O as neighbours.", "notation": "Each energy is that of its equation's right side less the left, so it's negative where energy is released. What isn't in square brackets is a gas. acac is acetylacetonate.", "series": [{"series": "On oxides, a metal atom takes 4 acac", "what_changes": "the surface", "here": "bare anatase TiO₂(101)"}, {"series": "On bare anatase TiO₂(101), one Ti atom takes 4 of an anionic ligand", "what_changes": "the ligand", "here": "acac"}, {"series": "On bare anatase TiO₂(101), one Ti atom takes one acac after another", "what_changes": "their number", "here": 4}, {"series": "On oxides, a metal atom takes as many acac as its valence", "what_changes": "the surface", "here": "bare anatase TiO₂(101)"}], "method": {"slab": "The slab was cut from the bulk crystal, with 4 corrugated layers, of which the lowest is held. Its back is bare and relaxed. For this record DFT relaxed all but the 48 held atoms of the slab's 192 (Ti₆₄O₁₂₈), in a periodic cell of 12.73 by 12.73 Å at 107° (1.55 nm²) that is 32.5 Å high.", "dft": "Plane-wave PAW DFT in our DFT code, with a cutoff of 570 eV (around which the plane waves fade out), the Γ point alone, Gaussian smearing of 0.02 eV and a dipole correction. Each gas is one molecule in a box, at the same cutoff. Structures were converged on r²SCAN+rVV10's own forces, to 0.03 eV/Å unless a doubt says otherwise, by our optimiser, in which a learned potential only chooses the next point. Each energy is then a single point with a search for lower electronic states, magnetic ones included. The values in HSE06-D3(BJ), rev-vdW-DF2, RPBE and ωB97M-V are such single points on r²SCAN+rVV10's structures, and not those methods' own minima or saddles. RPBE has no dispersion term, so can put a state that dispersion binds, as it does a large adsorbed molecule, far too high.", "search": "Each changed surface was searched with the potential PET-MAD-S 1.6, learned from r²SCAN without spin, with D3(BJ) added, in 432 to 528 relaxations from random starts, short hot dynamics, ligands placed anew, hops of anions and hops of protons. Only forms in which every ligand is whole and bonded to the reacting atom, and no other metal atom has moved by over 1.6 Å, were counted. Those counts include a deeper search, from new starts and with more moves of anions, for the surface with 3 acac on its Ti atom and 3 H on its O atoms, the surface with 4 acac on its Ti atom and 4 H on its O atoms and the surface without its Ti atom and with 4 H in its place. The vacancy was also searched without the limit on moves, which gained 0.1 eV at most. More starts were then made from these states' forms and their relatives' (with other ligands, or more or fewer, on this slab or a like one), and most were first relaxed and ranked with a second learned potential. Such a start led DFT to the given form of [the surface with 3 acac on its Ti atom and 3 H on its O atoms]. This record's counts and times leave out that ranking, and the starts that weren't kept. Molecules' shapes and spins were searched with the learned potential OrbMol-v2. DFT relaxed the lowest one or few of each, and its own lowest is given. A lower form may exist.", "crystal": "The bulk crystal is TiO₂ in the space group I4_1/amd, relaxed in r²SCAN+rVV10, with a 6×6×7 mesh of k-points."}, "known_errors": ["This sort missed our check against whether acetylacetone etches oxide powders continuously, a little or not at all, which tests only an order. Over 9 cases, the energy of an atom's whole removal from one flat face in r²SCAN+rVV10 put 7 of 20 like pairs (35%) in the measured order, where the mark was 75% and chance gives 50%. So these energies alone don't tell which oxides an acid etches. No other acid was tested. Split afterwards, 4 of 6 pairs of one valence were right, but only 3 of the other 14. The likely reason is that these energies lack the entropy of the gas that is used up, and so favour a metal that takes more ligands.", "A search with twice the effort and another seed led DFT to a form of one of the changed surfaces over 0.1 eV lower in 11 of 46 repeated cases (by up to 1.33 eV). Those repeats were made without any deeper search. On halides, slabs with 1.5 to 2.1 times the atoms changed 12 cases' energies by 0.076 eV on average (2.1% of their mean size), and by at most 0.22. VASP, on the same structures and where it found the same total moments, changed 26 cases' energies by 0.035 eV on average (1.3% of their mean size), and by at most 0.18. A finer k-mesh changed 24 cases' energies by 0.007 eV on average (0.2% of their mean size), and by at most 0.08.", "With two or more ligands on the atom, one search alone can miss a far lower form. ", "Molecules and crystals passed our check of the changes between like cases, against measured or tabulated enthalpies, which include the vibrations that these energies lack. r²SCAN+rVV10's mean errors, with their shares of the enthalpies' mean size, were 0.17 eV (5%) for 19 sublimations of halides, 0.10 eV (9%) for 13 gaseous dimers and adducts, 0.31 eV (33%) for 9 gas reactions that each exchange two to four F for Cl (half of it from InF₃ alone) and 0.33 eV (35%) for 4 reactions that form gaseous acetylacetonates. In the first two groups its values mostly lie above the enthalpies. On r²SCAN+rVV10's structures the four shares were 4, 8, 50 and 52% in HSE06-D3(BJ); 11, 10, 39 and 46% in rev-vdW-DF2; 43, 42, 41 and 53% in RPBE; 4, 5, 35 and 24% in ωB97M-V.", "Energies are electronic ones, extrapolated to no smearing, with no zero-point, thermal or entropy terms and no spin–orbit coupling. They hold for this slab and coverage, and the slab's size wasn't varied for this case.", "These are differences between minima. No barrier was calculated, nor any decomposition of the ligands, and each gas is the one written molecule, though some would condense or form larger ones."], "doubts": ["Some of these results are doubtful; see the notes after them."], "values": [{"quantity": "energy to take up the last ligand from its acid", "definition": "[the surface with 3 acac on its Ti atom and 3 H on its O atoms] + Hacac → [the surface with 4 acac on its Ti atom and 4 H on its O atoms]", "eV": {"r²SCAN+rVV10": -0.95, "HSE06-D3(BJ)": -0.84, "rev-vdW-DF2": -0.56, "RPBE": 1.34, "ωB97M-V": -1.02}, "agreement": "The 4 methods with dispersion agree on the sign, and span 0.46 eV, or 48% of r²SCAN+rVV10's value. RPBE, without dispersion, has the opposite sign to r²SCAN+rVV10."}, {"quantity": "energy for the atom to leave with its ligands", "definition": "[the surface with 4 acac on its Ti atom and 4 H on its O atoms] → [the surface without its Ti atom and with 4 H in its place] + Ti(acac)₄", "eV": {"r²SCAN+rVV10": 3.37, "HSE06-D3(BJ)": 3.88, "rev-vdW-DF2": 2.72, "RPBE": -0.59, "ωB97M-V": 3.63}, "agreement": "The 4 methods with dispersion agree on the sign, and span 1.16 eV, or 34% of r²SCAN+rVV10's value. RPBE, without dispersion, has the opposite sign to r²SCAN+rVV10."}, {"quantity": "energy of the whole removal from this site", "definition": "[the starting surface] + 4 Hacac → [the surface without its Ti atom and with 4 H in its place] + Ti(acac)₄", "eV": {"r²SCAN+rVV10": -0.85, "HSE06-D3(BJ)": -0.08, "rev-vdW-DF2": -0.51, "RPBE": 1.09, "ωB97M-V": -0.78}, "agreement": "The 4 methods with dispersion agree on the sign, and span 0.77 eV, or 91% of r²SCAN+rVV10's value. RPBE, without dispersion, has the opposite sign to r²SCAN+rVV10."}, {"quantity": "energy of the whole removal from the bulk crystal", "definition": "[one Ti atom's share of the bulk crystal] + 4 Hacac → Ti(acac)₄ + 2 H₂O", "eV": {"r²SCAN+rVV10": 0.71, "HSE06-D3(BJ)": 1.28, "rev-vdW-DF2": 0.8, "RPBE": 1.45, "ωB97M-V": 0.73}, "agreement": "The 4 methods with dispersion agree on the sign, and span 0.57 eV, or 80% of r²SCAN+rVV10's value. RPBE, without dispersion, has the same sign as r²SCAN+rVV10."}], "notes": ["In the search for the surface with 3 acac on its Ti atom and 3 H on its O atoms, the learned potential met a form 0.51 eV below the given one, in which a ligand was no longer bonded to the reacting atom, and which DFT didn't calculate. That form was passed over, so the state may be metastable.", "With 3 acac, 1 proton lies under the surface, and no way there was calculated. So that state's energy isn't that of binding on top.", "With 3 acac, the Ti atom has moved 3.2 Å from its site, and is already partly removed.", "With 4 acac, the Ti atom has moved 3.2 Å from its site, and is already partly removed.", "Around the vacancy, 1 proton lies under the surface, and no way there was calculated. So that state's energy isn't that of binding on top."], "states": {"about": "All of these are r²SCAN+rVV10's, unless a key names another method. An atom's number is its place in the cell, and a bonded neighbour is any atom within about 1.3 times the sum of the covalent radii. A slab's gap and edges are those of the whole thin slab at its k-points, surface states and underside included, so they aren't the material's own. Where a molecule has no bound empty level, its LUMO is a state of its box. The dipole is the whole cell's, and is positive where its positive end is on top. Numbers differ from state to state. Positions are those of the reacting atom, its ligands and their bonded neighbours, or of the atoms around a vacancy, with the vacuum along +z.", "each": [{"state": "the starting surface", "formula": "Ti₆₄O₁₂₈", "bonded_neighbours_Å": {"Ti181": "O149 1.77, O189 1.82, O173 1.97, O175 1.97, O164 2.03"}, "bonds_that_tie_it_to_the_surface_Å": {"Ti181": [1.77, 1.82, 1.97, 1.97, 2.03]}, "bader_charges_e": {"Ti181": 2.29}, "gap_eV": {"r²SCAN+rVV10": 2.84, "HSE06-D3(BJ)": 3.98}, "band_edges_from_the_vacuum_eV": {"r²SCAN+rVV10": {"highest_filled": -7.83, "lowest_empty": -4.99}, "HSE06-D3(BJ)": {"highest_filled": -8.55, "lowest_empty": -4.58}}, "dipole_e_Å": 0.01, "positions_Å": "O149 4.03 8.75 16.42; O164 6.37 7.03 17.39; O173 4.08 6.37 18.14; O175 6.32 9.41 18.14; Ti181 4.79 8.19 17.92; O189 3.51 9.14 18.80"}, {"state": "the surface with 3 acac on its Ti atom and 3 H on its O atoms", "formula": "Ti₆₄C₁₅H₂₄O₁₃₄", "other_starts_relaxed_by_dft_lie_higher_by_eV": [0.05, 0.83, 0.87, 0.91, 0.98], "bonded_neighbours_Å": {"Ti181": "O189 1.80, O216 1.91, O230 1.98, O196 1.98, O224 1.99, O202 2.09", "H193": "O173 0.97", "H194": "O149 0.97", "H195": "O175 0.98"}, "bonds_that_tie_it_to_the_surface_Å": {"Ti181": [1.8]}, "ligands'_bonds_to_metal_atoms_Å": ["acac: O196–Ti181 1.98, O202–Ti181 2.09", "acac: O210–Ti182 2.03, O216–Ti181 1.91", "acac: O224–Ti181 1.99, O230–Ti181 1.98"], "rise_from_its_starting_place_Å": 2.78, "bader_charges_e": {"Ti181": 2.36, "O196": -1.21, "O202": -1.23, "O210": -1.22, "O216": -1.21, "O224": -1.21, "O230": -1.22, "sum over the ligands": -1.72}, "gap_eV": {"r²SCAN+rVV10": 2.37, "HSE06-D3(BJ)": 3.22}, "dipole_e_Å": 1.51}, {"state": "the surface with 4 acac on its Ti atom and 4 H on its O atoms", "formula": "Ti₆₄C₂₀H₃₂O₁₃₆", "other_starts_relaxed_by_dft_lie_higher_by_eV": [1.32, 1.52, 1.54, 1.55], "bonded_neighbours_Å": {"Ti181": "O189 1.77, O215 1.93, O223 1.94, O201 1.98, O243 1.99, O195 2.16", "H193": "O175 0.97", "H194": "O149 1.00", "H251": "O187 0.98", "H252": "O186 0.97"}, "bonds_that_tie_it_to_the_surface_Å": {"Ti181": [1.77]}, "ligands'_bonds_to_metal_atoms_Å": ["acac: O195–Ti181 2.16, O201–Ti181 1.98", "acac: O209–Ti184 2.09, O215–Ti181 1.93", "acac: O223–Ti181 1.94, O229–Ti179 2.01", "acac: O237–Ti182 2.06, O243–Ti181 1.99"], "rise_from_its_starting_place_Å": 2.82, "bader_charges_e": {"Ti181": 2.37, "O195": -1.25, "O201": -1.2, "O209": -1.22, "O215": -1.22, "O223": -1.21, "O229": -1.24, "O237": -1.22, "O243": -1.23, "sum over the ligands": -2.48}, "gap_eV": {"r²SCAN+rVV10": 2.16, "HSE06-D3(BJ)": 3.0}, "band_edges_from_the_vacuum_eV": {"r²SCAN+rVV10": {"highest_filled": -5.04, "lowest_empty": -2.87}, "HSE06-D3(BJ)": {"highest_filled": -5.45, "lowest_empty": -2.46}}, "dipole_e_Å": 1.8, "positions_Å": "O149 3.90 8.82 16.53; O175 6.42 9.55 18.34; Ti179 2.62 5.17 18.02; Ti181 3.39 8.95 20.74; Ti182 -0.50 9.75 18.15; Ti184 1.75 12.76 18.17; O186 6.53 4.75 18.82; O187 1.16 6.28 18.84; O189 3.08 9.23 19.02; H193 5.50 9.33 18.50; H194 3.99 7.92 16.96; O195 3.97 8.62 22.80; C196 3.57 9.18 23.86; C197 4.24 8.73 25.13; C198 2.56 10.15 23.92; C199 1.87 10.59 22.79; C200 0.76 11.58 22.90; O201 2.10 10.17 21.62; H202 3.92 9.29 26.00; H203 5.33 8.82 25.02; H204 4.03 7.67 25.28; H205 2.30 10.57 24.88; H206 0.74 12.21 22.01; H207 0.83 12.19 23.80; H208 -0.19 11.04 22.93; O209 2.66 12.38 20.01; C210 3.26 13.07 20.86; C211 2.84 14.50 21.10; C212 4.35 12.62 21.64; C213 5.02 11.41 21.55; C214 6.33 11.22 22.27; O215 4.64 10.40 20.86; H216 2.40 14.57 22.10; H217 2.12 14.83 20.36; H218 3.70 15.17 21.10; H219 4.80 13.36 22.29; H220 6.66 12.12 22.78; H221 7.08 10.91 21.54; H222 6.22 10.41 22.99; O223 4.67 7.51 20.45; C224 5.32 6.70 21.21; C225 6.64 7.20 21.71; C226 4.86 5.43 21.56; C227 3.79 4.73 20.97; C228 3.36 3.41 21.55; O229 3.17 5.12 19.95; H230 7.26 7.45 20.85; H231 7.15 6.47 22.34; H232 6.47 8.13 22.27; H233 5.44 4.90 22.31; H234 3.62 2.62 20.83; H235 2.27 3.40 21.63; H236 3.81 3.20 22.52; O237 -0.06 9.09 20.05; C238 -0.71 8.75 21.07; C239 -2.13 9.19 21.24; C240 -0.14 7.94 22.09; C241 1.13 7.38 22.06; C242 1.55 6.42 23.13; O243 1.98 7.59 21.12; H244 -2.20 10.27 21.13; H245 -2.54 8.87 22.20; H246 -2.74 8.77 20.43; H247 -0.78 7.68 22.92; H248 2.60 6.59 23.38; H249 1.48 5.40 22.71; H250 0.92 6.47 24.01; H251 1.39 6.86 19.60; H252 6.97 5.51 19.24"}, {"state": "Hacac", "formula": "C₅H₈O₂", "bonded_neighbours_Å": {"H1": "O8 1.03"}, "bader_charges_e": {"H1": 0.65, "O8": -1.2}}, {"state": "the surface without its Ti atom and with 4 H in its place", "formula": "Ti₆₃H₄O₁₂₈", "other_starts_relaxed_by_dft_lie_higher_by_eV": [0.05, 0.14], "bonded_neighbours_Å": {"H192": "O175 0.98", "H193": "O188 0.96", "H194": "O149 0.97", "H195": "O173 0.98", "O188": "H193 0.96, Ti157 1.92", "O149": "H194 0.97, Ti133 1.99, Ti157 1.99", "O164": "Ti156 1.84, Ti154 1.84", "O175": "H192 0.98, Ti182 1.96, Ti156 2.02", "O173": "H195 0.98, Ti179 1.96, Ti154 2.02"}, "gap_eV": {"r²SCAN+rVV10": 2.83, "HSE06-D3(BJ)": 3.96}, "dipole_e_Å": 0.21, "positions_Å": "O149 4.02 8.76 16.40; O164 6.36 7.03 17.34; O173 4.00 6.24 18.33; O175 6.42 9.52 18.33; O188 3.60 9.07 18.82; H192 5.49 9.35 18.58; H193 3.29 9.30 19.71; H194 4.75 8.22 16.74; H195 3.89 7.18 18.58"}, {"state": "Ti(acac)₄", "formula": "TiC₂₀H₂₈O₈", "other_starts_relaxed_by_dft_lie_higher_by_eV": [0.04], "bonded_neighbours_Å": {"Ti1": "8 O at 2.03 to 2.15"}, "bader_charges_e": {"Ti1": 2.38, "O2": -1.18, "O8": -1.19, "O16": -1.19, "O22": -1.19, "O30": -1.19, "O36": -1.19, "O44": -1.19, "O50": -1.19}, "homo_lumo_gap_eV": {"r²SCAN+rVV10": 2.6, "HSE06-D3(BJ)": 3.48}, "positions_Å": "Ti1 10.62 11.36 10.49; O2 8.88 11.27 11.53; C3 8.20 12.11 12.20; C4 6.85 11.62 12.63; C5 8.63 13.39 12.55; C6 9.89 13.89 12.17; C7 10.32 15.25 12.64; O8 10.72 13.28 11.46; H9 6.97 10.68 13.18; H10 6.33 12.35 13.26; H11 6.26 11.41 11.74; H12 7.98 14.01 13.15; H13 9.55 15.75 13.23; H14 11.22 15.15 13.24; H15 10.57 15.87 11.78; O16 11.92 12.51 9.43; C17 11.80 13.57 8.74; C18 13.11 14.18 8.31; C19 10.60 14.17 8.38; C20 9.36 13.64 8.75; C21 8.09 14.29 8.26; O22 9.20 12.63 9.49; H23 13.67 14.46 9.20; H24 12.97 15.05 7.67; H25 13.70 13.43 7.78; H26 10.62 15.05 7.75; H27 7.47 14.55 9.12; H28 7.52 13.56 7.67; H29 8.28 15.17 7.66; O30 12.37 10.22 10.00; C31 13.14 9.52 10.70; C32 14.15 8.71 9.94; C33 13.11 9.46 12.10; C34 12.29 10.31 12.84; C35 12.34 10.32 14.34; O36 11.47 11.14 12.32; H37 13.63 8.05 9.25; H38 14.77 9.38 9.34; H39 14.79 8.12 10.59; H40 13.81 8.83 12.63; H41 13.09 9.64 14.73; H42 12.54 11.33 14.68; H43 11.35 10.05 14.72; O44 10.19 10.57 8.66; C45 10.21 9.40 8.17; C46 10.18 9.34 6.67; C47 10.22 8.23 8.92; C48 10.15 8.27 10.32; C49 10.01 6.99 11.11; O50 10.19 9.33 11.00; H51 9.32 9.91 6.31; H52 10.14 8.32 6.29; H53 11.07 9.84 6.28; H54 10.18 7.28 8.42; H55 9.09 7.04 11.70; H56 10.84 6.92 11.81; H57 9.98 6.11 10.47"}, {"state": "H₂O", "formula": "H₂O", "bonded_neighbours_Å": {"H1": "O2 0.96"}, "bader_charges_e": {"H1": 0.57, "O2": -1.14}}]}, "notes_on_the_results": {"doubts": ["In the surface with 3 acac on its Ti atom and 3 H on its O atoms the ligands come within 2.6 Å of their periodic images, so its energy is that of a crowded layer.", "In the surface with 4 acac on its Ti atom and 4 H on its O atoms the ligands come within 2.3 Å of their periodic images, so its energy is that of a crowded layer."]}, "run_times": ["r²SCAN+rVV10 relaxation in our DFT code, with the learned potential PET-MAD choosing the steps, 18 runs (192 to 252 atoms): 89 to 407 s each on 16 vCPUs (AMD EPYC, AMD EPYC 9755, Intel Xeon).", "r²SCAN+rVV10 single point in our DFT code, with a search for lower electronic states, 18 runs (192 to 252 atoms): 175 to 1,445 s each on 16 vCPUs (AMD EPYC, AMD EPYC 9755, Intel Xeon).", "search for low forms with the learned potential PET-MAD and D3(BJ), 11 runs (195 to 252 atoms): 3,205 to 16,917 s each on 16 vCPUs (AMD EPYC, Intel Xeon).", "search for low forms with the learned potential PET-MAD and D3(BJ) (192 atoms): 4,160 s on 32 vCPUs (AMD EPYC).", "rev-vdW-DF2 single point in our DFT code, with a search for lower electronic states, 5 runs (192 to 252 atoms): 127 to 305 s each on 16 vCPUs (AMD EPYC, AMD EPYC 9755, Intel Xeon 6975P-C).", "RPBE single point in our DFT code, with a search for lower electronic states, 5 runs (192 to 252 atoms): 111 to 208 s each on 16 vCPUs (AMD EPYC, AMD EPYC 9755, Intel Xeon).", "HSE06-D3(BJ) single point in our DFT code, with a search for lower electronic states, 3 runs (192 to 195 atoms): 24 to 30 s each on one H200.", "ωB97M-V single point in our DFT code, with a search for lower electronic states, 3 runs (192 to 195 atoms): 55 to 65 s each on one H200.", "HSE06-D3(BJ) single point in our DFT code, with a search for lower electronic states, 2 runs (237 to 252 atoms): 32 to 75 s each on one H100.", "ωB97M-V single point in our DFT code, with a search for lower electronic states, 2 runs (237 to 252 atoms): 89 s each on one H100.", "search for a molecule's low forms with the learned potential OrbMol-v2, 3 runs (3 to 57 atoms): 8 to 722 s each on 8 vCPUs (AMD EPYC).", "r²SCAN+rVV10 relaxation of a molecule in our DFT code, with the learned potential OrbMol-v2 choosing the steps, 4 runs (3 to 57 atoms): 14 to 3,003 s each on 16 vCPUs (AMD EPYC).", "r²SCAN+rVV10 single point of a molecule in our DFT code, with a search for lower electronic states, 2 runs (3 to 15 atoms): 32 to 48 s each on 8 vCPUs (AMD EPYC).", "rev-vdW-DF2 single point of a molecule in our DFT code, with a search for lower electronic states, 2 runs (3 to 15 atoms): 18 to 30 s each on 8 vCPUs (AMD EPYC).", "RPBE single point of a molecule in our DFT code, with a search for lower electronic states, 2 runs (3 to 15 atoms): 11 to 18 s each on 8 vCPUs (AMD EPYC).", "HSE06-D3(BJ) single point of a molecule in our DFT code, with a search for lower electronic states (15 atoms): 13 s on one H200.", "ωB97M-V single point of a molecule in our DFT code, with a search for lower electronic states, 2 runs (15 to 57 atoms): 21 to 42 s each on one H200.", "r²SCAN+rVV10 single point of a molecule in our DFT code, with a search for lower electronic states, 2 runs (57 atoms): 96 to 143 s each on 16 vCPUs (AMD EPYC).", "rev-vdW-DF2 single point of a molecule in our DFT code, with a search for lower electronic states (57 atoms): 57 s on 16 vCPUs (AMD EPYC).", "RPBE single point of a molecule in our DFT code, with a search for lower electronic states (57 atoms): 27 s on 16 vCPUs (AMD EPYC).", "HSE06-D3(BJ) single point of a molecule in our DFT code, with a search for lower electronic states (57 atoms): 18 s on one H100.", "HSE06-D3(BJ) single point of a molecule in our DFT code, with a search for lower electronic states (3 atoms): 20 s on 8 vCPUs (AMD EPYC).", "ωB97M-V single point of a molecule in our DFT code, with a search for lower electronic states (3 atoms): 66 s on 8 vCPUs (AMD EPYC).", "r²SCAN+rVV10 single point of the bulk crystal in our DFT code, with a search for lower electronic states (6 atoms): 10 s on 16 vCPUs (AMD EPYC).", "rev-vdW-DF2 single point of the bulk crystal in our DFT code, with a search for lower electronic states (6 atoms): 6 s on 16 vCPUs (AMD EPYC).", "RPBE single point of the bulk crystal in our DFT code, with a search for lower electronic states (6 atoms): 8 s on 16 vCPUs (AMD EPYC).", "HSE06-D3(BJ) single point of the bulk crystal in our DFT code, with a search for lower electronic states (6 atoms): 13 s on one H200.", "ωB97M-V single point of the bulk crystal in our DFT code, with a search for lower electronic states (6 atoms): 15 s on one H200."]}